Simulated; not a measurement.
{"formula": "As2Se3", "space_group": "P-1", "property": "point defect", "of": {"defect": "As on Se's site", "site": ["Se", "2i", 0.2316, 0.3792, 0.2438]}, "method": {"name": "r²SCAN+rVV10 supercell at one k-point, searched from several starting structures in PBEsol, corrected for its size, and set against HSE06's band edges", "program": "VASP 6.6.1, with our DFT code for the band edges and the permittivity, and pydefect 0.10.1 for the correction"}, "notes": ["Only the nearest neighbours are listed, so longer bonds may be left out.", "The remaining notes are on the crystal's structure and ground state.", "The gap in r²SCAN+rVV10 is typically 20 to 30% too narrow, by our tests."], "values": {"host_band_gap_eV": 1.9, "stable_charges": [1, 0, -1], "transition_levels": [{"charges": "+1/0", "above_valence_band_eV": 0.48, "below_conduction_band_eV": 1.42}, {"charges": "0/-1", "above_valence_band_eV": 0.89, "below_conduction_band_eV": 1.01}], "formation_energy_with_fermi_level_at_valence_band_top_eV": {"+1": 0.56, "0": 1.04, "-1": 1.94}, "formation_energy_with_fermi_level_in_mid_gap_eV": 0.98, "growth_for_these_energies": {"favours_the_defect": "most", "chemical_potentials_from_elements_at_0_K_eV": {"As": -0.07, "Se": -0.14}, "in_equilibrium_with": ["solid As₄Se₄ from the Materials Project"]}, "opposite_growth": {"chemical_potentials_from_elements_at_0_K_eV": {"As": -0.27, "Se": -0.01}, "in_equilibrium_with": ["solid AsSe₂ from Alexandria"], "adds_to_formation_energy_eV": 0.32}, "unpaired_electrons": {"+1": 0, "0": 1, "-1": 0}, "capture_of_a_carrier": {"charge_before": 0, "captures": "electron", "zero_phonon_line_eV": 1.01, "relaxation_energy_eV": 0.25, "mean_phonon_energy_meV": 14, "huang_rhys_factor": 18.1, "classical_barrier_to_nonradiative_capture_eV": 0.56, "emission_peak_if_radiative_eV": 0.75, "emission_width_at_300_K_eV": 0.27}}, "structure": {"cell": {"a": 6.063, "b": 9.103, "c": 10.547, "alpha": 102.12, "beta": 102.63, "gamma": 89.73}, "sites": [["As", "2i", 0.0573, 0.1292, 0.1643], ["As", "2i", 0.1786, 0.8173, 0.3373], ["As", "2i", 0.3925, 0.6878, 0.6667], ["As", "2i", 0.3942, 0.3701, 0.8275], ["Se", "2i", 0.0545, 0.2848, 0.8804], ["Se", "2i", 0.0854, 0.0779, 0.3829], ["Se", "2i", 0.2316, 0.3792, 0.2438], ["Se", "2i", 0.2604, 0.4275, 0.6104], ["Se", "2i", 0.3219, 0.7824, 0.8853], ["Se", "2i", 0.4955, 0.881, 0.2551]], "relaxed_in": "r²SCAN+rVV10", "starting_structure": "a guess, made by putting other elements into another crystal's structure, and relaxing or resizing it with learned potentials"}, "ground_state": {"method": "r²SCAN+rVV10", "program": "our DFT code", "energy_above_hull_meV_per_atom": 21, "magnetic_order": "none"}, "notes_on_the_results": {"notes": ["Charges from +1 to −1 were calculated, in a supercell of 60 atoms whose images lie 11.0 Å apart. There, at one mean-value k-point, away from Γ, VASP relaxed eleven defect structures with PBEsol, and then, with r²SCAN+rVV10, the best at each charge that the defect held. A relaxation stops, often at its first step in the second functional, once it is predicted to gain under 4 meV more in the first or 8 meV in the second, and that gain is counted. One that runs out of steps may have up to 50 meV left. The size correction (after Kumagai and Oba) uses a static permittivity of 7.2 to 10.2 by axis. Of three sites it is on the one that is lowest at a charge of −1, by 0.01 and 0.11 eV in PBEsol. Its other charges were started only there, and on another site its levels may differ. Of the six sites that Se has, only three were calculated.", "Aligned by the mean electrostatic potential, HSE06's valence-band top lies 0.22 eV below r²SCAN+rVV10's, and its conduction-band bottom 0.27 eV above r²SCAN+rVV10's, whose gap is 1.41 eV with the supercell's settings. Unless it is said below, a deep level stays put while those edges move, so its depth changes by that edge's shift.", "At a charge of −1, it has 2 As at 2.42 Å, where Se had 2 As at 2.41 Å, and lies 0.5 Å off the site. At a charge of 0, with one unpaired electron and 63% of the atoms' spin on two As, it has 2 As at 2.47 Å and 1 Se at 2.69 Å, where Se had 2 As at 2.41 Å, and lies 0.7 Å off the site. At a charge of +1, it has 2 As at 2.49 Å and 1 Se at 2.53 Å, where Se had 2 As at 2.41 Å, and lies 1.0 Å off the site.", "At a charge of 0 the defect can capture an electron from the conduction-band bottom, which frees 1.01 eV. The atoms then move, by 7.4 amu^½ Å in mass-weighted distance, and give 0.25 eV to phonons, so the emission peaks at 0.75 eV. By the forces that set off that motion, the phonons' mean energy is 14 meV, and so the Huang–Rhys factor is 18. That makes the band 0.14 eV wide at half its height in the cold, and 0.27 eV at 300 K. The two states' parabolas cross 0.56 eV up, which is the classical barrier to capture without light. Any error in HSE06's gap passes into these energies. Stiff modes rule the phonons' mean energy, so the Huang–Rhys factor is a lower bound. In our tests in GaN, this method's emission peaks were 0.15 to 0.9 eV too low.", "The remaining notes are on the crystal's structure and ground state.", "The crystal lies 21 meV per atom above another structure of this formula, a measured one (COD 9011471) in space group P2_1/c."], "on_the_method": {"known_error": "This sort of defect wasn't checked systematically, but donors' levels deeper than 0.1 eV were 0.4 eV from measured ones on average, and anion vacancies' 0.6 eV; formation energies were 0.5 eV off for Schottky and Frenkel pairs, nearly all in halides, and a like calculation of neutral oxygen vacancies was 0.8 eV off."}}, "run_times": {"this_property": ["Our DFT code, r²SCAN single point (20 atoms, 24 k-points): 25 s on 4 vCPUs (AMD EPYC).", "Our DFT code, r²SCAN single point (20 atoms, 72 k-points): 20 s on 16 vCPUs (AMD EPYC).", "Our DFT code, r²SCAN single point with band energies, 3 runs (20 atoms, 24 k-points): from 15 s (bands at 15 k-points) to 26 s (bands at 84 k-points) on 16 vCPUs (AMD EPYC), summing to 61 s.", "Our DFT code, HSE06 single point with band energies (20 atoms, 30 k-points, bands at 4 k-points): 6.8 min on 32 vCPUs (Intel Xeon).", "Our DFT code, r²SCAN single point with band energies (20 atoms, 45 k-points, bands at 4 k-points): 17 s on 16 vCPUs (Intel Xeon).", "Our DFT code, r²SCAN DFPT Γ-point phonons, permittivity and Born charges with their ground state (20 atoms, 36 k-points, further k-points of its own for the field's response): 4.5 min on 16 vCPUs (Intel Xeon).", "pydefect, finite-size charge corrections, 12 runs: 2 to 3 s each on 4 vCPUs (AMD EPYC), summing to 27 s.", "Its runs, timed or not, include those on the perfect crystal, and any on an element, but not those behind its hull of competing phases."]}}